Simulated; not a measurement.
{"formula": "Sr3InGaSi2", "space_group": "Imm2", "property": "Bader charges", "method": {"name": "r²SCAN, with Bader's analysis of the density", "program": "our DFT code", "known_error": "In our tests on over 100 crystals, our DFT code's and VASP's mean charges of an element differed by 0.01 e in the median, and by about 0.3 e at most, in perchlorates, where our DFT code's match a calculation with all the electrons."}, "notes": ["Sites are numbered by element in the order of the structure's list, and are given only where an element's atoms differ by 0.05 e or more.", "A Bader charge is not an oxidation state: in a salt it's usually smaller, and in an alloy it also counts how the atoms share the space.", "Our own script averages the atoms' charges, and gives any maximum of the density on a bond between two like atoms of a non-metal or metalloid to those atoms.", "Electrons between the atoms, as in an electride, count as an atom's unless the density has a maximum there."], "values": {"mean_charges_e": {"Sr": 1.34, "In": -0.54, "Ga": -0.62, "Si": -1.43}, "charges_of_unlike_sites_e": {"Si1": -1.41, "Si2": -1.46}, "mean_basin_volumes_Å3": {"Sr": 21.7, "In": 31.3, "Ga": 26.4, "Si": 38.5}}, "structure": {"cell": {"a": 4.25, "b": 4.832, "c": 19.46}, "sites": [["Sr", "2a", 0, 0, 0], ["Sr", "2a", 0, 0, 0.3702], ["Sr", "2b", 0, 0.5, 0.6788], ["In", "2b", 0, 0.5, 0.2488], ["Ga", "2b", 0, 0.5, 0.1136], ["Si", "2a", 0, 0, 0.5446], ["Si", "2a", 0, 0, 0.8291]], "relaxed_in": "r²SCAN", "starting_structure": "a calculated one from the Open Quantum Materials Database"}, "ground_state": {"method": "r²SCAN", "program": "our DFT code", "energy_above_hull_meV_per_atom": 42, "magnetic_order": "none"}, "run_times": {"this_property": ["Our DFT code, r²SCAN single point with Bader charges (7 atoms, 480 k-points): 39 s on 4 vCPUs (AMD EPYC)."]}}